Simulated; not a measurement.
{"formula": "K4Ac3NpS8", "space_group": "R-3m", "property": "refractive index and optical absorption", "method": {"name": "r²SCAN+rVV10 by independent particles, moved to HSE06's gap, without excitons, local fields, phonons or spin–orbit coupling", "program": "dft", "known_error": "We have no test on magnets, and in our tests on 54 other crystals with direct gaps over 1.2 eV, it missed the refractive index measured below the gap by 3% on average."}, "notes": ["In a magnet one shift for all transitions is crude, and those within an ion's own shell, which colour many such crystals, are missing. With Np, spin–orbit coupling could lower the edge by anything from almost nothing to about 1.2 eV, and no value from this spectrum is corrected for that. If p, d or f levels of Np form a band edge, spin–orbit coupling mixes them, which can brighten a weak or forbidden transition, though not one that parity forbids, and can shrink the spread between polarisations. r²SCAN+rVV10 misplaces the f levels of Np, so the transitions from or to them are unreliable.", "Spin–orbit coupling, which is left out, splits a partly filled f shell, and may change the gap and this spectrum markedly.", "The onsets share the error of HSE06's gap. We have no test on such magnets, and in our tests on four magnetic dioxides of actinides HSE06 missed the measured gap by 0.3 eV on average.", "The remaining notes are on the crystal's structure and ground state.", "A partly filled 5f shell has several states in r²SCAN, and a calculation can end in one that is up to 0.1 eV per atom above the lowest, with another gap and another ranking of the magnetic orders.", "The ground state's moments on neptunium are the spins alone, without the orbital moments that spin–orbit coupling brings. The real moments on neptunium, and their order, may be quite different, or they may vanish.", "r²SCAN puts the filled 5f levels of neptunium too high and the empty ones too low, so the real gap may be much wider than r²SCAN's.", "With spin–orbit coupling a gap in r²SCAN+rVV10 is usually too narrow, so it needn't be nearer the real one than the gap without.", "r²SCAN+rVV10 can choose the wrong magnetic order, or give one to a crystal that really has none."], "caution": "The crystal's structure or ground state is in some doubt; see the notes after the results.", "structure": {"cell": {"a": 8.698, "c": 21.83}, "sites": [["K", "3a", 0, 0, 0], ["K", "9e", 0.5, 0, 0], ["Ac", "9d", 0.5, 0, 0.5], ["Np", "3b", 0, 0, 0.5], ["S", "6c", 0, 0, 0.2403], ["S", "18h", 0.1608, 0.8392, 0.5712]], "relaxed_in": "r²SCAN+rVV10", "starting_structure": "a calculated one from the Alexandria database"}, "values": {"refractive_index_at_long_wavelengths": 2.1, "electronic_permittivity": 4.41, "refractive_index_at_589_nm": 2.23, "refractive_index_at_589_nm_by_polarisation": {"across c": 2.3, "along c": 2.07}, "birefringence_at_long_wavelengths": 0.144, "birefringence_at_589_nm": 0.23, "abbe_number": null, "onset_of_direct_absorption_at_1_per_μm_eV": 2.38, "onset_above_band_gap_eV": 0.11, "onset_of_direct_absorption_at_10_per_μm_eV": 4.41, "direct_absorption_at_589_nm_per_μm": 0, "efficiency_of_an_ideal_solar_cell_0.5_μm_thick_by_direct_absorption_percent": 14.5}, "ground_state": {"method": "r²SCAN+rVV10", "program": "dft", "energy_above_hull_meV_per_atom": 8, "magnetic_order": "ferromagnetic", "kind_of_order_is_decided_in_this_method": false}, "notes_on_the_results": {"notes": ["Every transition is moved up by 0.97 eV, which makes the least direct gap 2.26 eV, as in HSE06. That is also its band gap. The calculated cell is nearly 4 copies of a smaller one, whose bands it folds together, so the least direct gap here may be an indirect gap of that smaller cell.", "The transition across r²SCAN+rVV10's least direct gap, at Γ in this cell's folded zone, is weak: its Kane energy 2|p|²/m is 0.41 eV, as a mean over polarisations (0.61 across c and 0.00 along c). That is summed over the 2 transitions within about 0.03 eV of the lowest. The first transition at that point whose mean Kane energy is 1 eV or more lies 1.93 eV higher.", "Some polarisation reaches 1 per μm at 2.34 eV, and at 4.23 eV all of them do, a spread of 1.89 eV. By axis, it is first reached at 2.34 eV across c and 4.23 eV along c.", "Up to 9 eV, the mean ε₂, smoothed by 0.1 eV, has peaks of 1.0 at 3.0 eV, 4.3 at 5.4 eV and 6.9 at 7.8 eV.", "The mean index rises by 0.1384 from 656 to 486 nm, for an Abbe number of 8.9, which doesn't count, since the crystal absorbs at or near those wavelengths.", "Sunlight (AM1.5G) offers 9.5 mA/cm² above the band gap of 2.26 eV, of which a film 500 nm thick on a mirror, with no reflection at its front, absorbs 8.1. With only the radiative loss of a perfect absorber with that gap, a film's efficiency would be 14.5%.", "The remaining notes are on the crystal's structure and ground state.", "The magnetic order is undecided, since the lowest states are too close to rank with confidence.", "The gap depends on the order: in r²SCAN+rVV10 and on the same k-points, another state, with opposed spins and no net moment, has a gap that is 0.08 eV wider."]}, "run_times": {"this_property": ["HSE06 single point with band energies, 2 runs (16 atoms, 16 k-points, bands at 2 k-points, spin-polarised): 4.2 to 5.7 min each on 32 vCPUs (Intel Xeon).", "PBEsol+U single point, 2 runs (16 atoms, 9 k-points, spin-polarised): 18 s to 2.6 min each on 4 vCPUs (Intel Xeon).", "PBEsol+U search for the lowest filling of the orbitals (16 atoms, 9 k-points, spin-polarised, light settings): 22 s on 4 vCPUs (Intel Xeon).", "r²SCAN+rVV10 single point with independent-particle optics, 2 runs (16 atoms, 98 k-points, spin-polarised): 1.9 min (1 k-point for the optics, 74 empty bands) and 10 min (132 empty bands, k·p interpolation between the k-points) on 16 vCPUs (Intel Xeon).", "Together these used 8.7 vCPU-hours."]}}